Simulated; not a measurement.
{"formula": "YPdGa", "space_group": "Pnma", "property": "surface energy and work function", "of": {"face": "(1 0 0)", "terminations": ["half a plane of Y, with Y at 0.21 Å beneath it as cut", "half a plane of Y, with Ga at 1.17 Å beneath it as cut"]}, "method": {"name": "r²SCAN on a slab", "program": "dft", "known_error": "In our r²SCAN tests, work functions were 0.2 eV too low on average and up to 0.7 (37 faces of 16 crystals), and five elements' mean surface energies within 21% of measurement; compounds' are untested."}, "notes": ["The surface stress is rough: in our test on one face of a metal, it went from 0.8 to 1.9 N/m with the mesh and the thickness.", "The cut leaves half of one plane on each side, and a face that ends in a whole plane can have very different values.", "The cut breaks 17.8 Y–Ga (3.08 to 3.21 Å), 17.8 Y–Pd (2.93 to 3.34 Å), 5.9 Pd–Ga (2.75 Å) and 5.9 Y–Y (3.57 Å) bonds per nm², for the two new faces together.", "The slab's two sides differ, so its energy and stress are their means, and any pair of numbers is in the order of the terminations.", "The slab is bare and stoichiometric. A learned potential (PET-OMat) chose its cut and starting positions, from which r²SCAN relaxed it, with its middle held. A reconstruction may have been missed, and no other thickness was tried."], "caution": "The crystal's structure or ground state is in some doubt; see the notes after the results.", "structure": {"cell": {"a": 6.986, "b": 4.46, "c": 7.548}, "sites": [["Y", "4c", 0.015, 0.25, 0.2018], ["Pd", "4c", 0.2891, 0.25, 0.9085], ["Ga", "4c", 0.1826, 0.25, 0.5796]], "relaxed_in": "r²SCAN", "starting_structure": "a calculated one from the Materials Project", "slab": {"atoms": 48, "thickness_A": 14.0, "surface_cell": {"a": 4.46, "b": 15.1, "gamma": 90.0}}}, "values": {"mean_surface_energy_J_per_m2": 1.42, "work_function_eV": [2.84, 3.41], "mean_tensile_surface_stress_averaged_over_directions_N_per_m": 0.7, "outer_atoms_move_out_from_slab_middle_A": [{"Y": -0.25}, {"Y": -0.27}]}, "ground_state": {"method": "r²SCAN", "program": "dft", "energy_above_hull_meV_per_atom": 0, "magnetic_order": "none"}, "notes_on_the_results": {"notes": ["Another cut of this face gives 1.39 J/m², as the mean of its two sides.", "Another cut of this face gives 1.43 J/m².", "The remaining notes are on the crystal's structure and ground state.", "Learned potentials relaxed some other structures of this formula and put them higher, and DFT didn't calculate them, so one may still be lower."]}, "run_times": {"this_property": ["The learned potential PET-OMat, first guess at the structure, which DFT may not use (12 atoms): 10 s on 4 vCPUs (AMD EPYC).", "The learned potential PET-OMat, screening and relaxations of candidate slabs, 3 runs (at most 112 atoms): from 67 s (1 face) to 5.5 min (13 faces) on 16 vCPUs (AMD EPYC), summing to 7.9 min.", "r²SCAN relaxation in a fixed cell, 6 runs (cell with vacuum): from 29 s (24 atoms, 45 k-points, 5 steps) to 1.9 min (48 atoms, 27 k-points, 6 steps) on 16 vCPUs (AMD EPYC), summing to 5.8 min.", "r²SCAN single point, 10 runs: from 24 s (12 atoms, 936 k-points) to 2.6 min (48 atoms, 52 k-points, cell with vacuum) on 16 vCPUs (AMD EPYC), summing to 8.5 min.", "Together these used 5.9 vCPU-hours.", "These runs were for 6 cuts of its faces together."]}}